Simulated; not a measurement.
{"formula": "C13H11CuN3O5S", "space_group": "P1", "property": "refractive index and optical absorption", "method": {"name": "r²SCAN+rVV10 by independent particles, moved to HSE06's gap, without excitons, local fields, phonons or spin–orbit coupling", "program": "dft", "known_error": "We have no test on magnets, and in our tests on 54 other crystals with direct gaps over 1.2 eV, it missed the refractive index measured below the gap by 3% on average."}, "notes": ["The onsets share the error of HSE06's gap. In our tests on nine magnetic oxides of copper, HSE06's gap was always wider than the measured one, by 1.4 eV on average.", "The remaining notes are on the crystal's structure and ground state.", "Without a U, the gap in r²SCAN+rVV10 of a compound with moments on an open d shell can be several times too narrow.", "r²SCAN+rVV10 can choose the wrong magnetic order, or give one to a crystal that really has none."], "caution": "Some of these results are doubtful; see the notes after them.", "values": {"refractive_index_at_long_wavelengths": 1.77, "electronic_permittivity": 3.12, "refractive_index_at_589_nm": 1.81, "refractive_index_at_589_nm_by_polarisation": {"along a": 1.64, "at 7° from b": 1.84, "nearly perpendicular to the ab plane": 1.93}, "birefringence_at_long_wavelengths": 0.26, "birefringence_at_589_nm": 0.293, "abbe_number": 23, "onset_of_direct_absorption_at_1_per_μm_eV": 3.86, "onset_above_band_gap_eV": 0.34, "onset_of_direct_absorption_at_10_per_μm_eV": 4.36, "direct_absorption_at_589_nm_per_μm": 0, "efficiency_of_an_ideal_solar_cell_0.5_μm_thick_by_direct_absorption_percent": 0.3}, "structure": {"cell": {"a": 7.573, "b": 9.22, "c": 10.814, "alpha": 106.62, "beta": 101.2, "gamma": 90.55}, "sites": [["Cu", "1a", -0.0007, 0.0004, -0.0023], ["Cu", "1a", 0.456, 0.3597, 0.8378], ["C", "1a", 0.0154, 0.3615, 0.3505], ["C", "1a", 0.0445, 0.2249, 0.2638], ["C", "1a", 0.1391, 0.5376, 0.9854], ["C", "1a", 0.2316, 0.9224, 0.659], ["C", "1a", 0.2371, 0.8877, 0.5265], ["C", "1a", 0.3049, 0.0628, 0.7422], ["C", "1a", 0.3125, 0.1046, 0.8868], ["C", "1a", 0.3144, 0.9948, 0.4813], ["C", "1a", 0.3833, 0.1336, 0.5705], ["C", "1a", 0.4065, 0.4478, 0.1585], ["C", "1a", 0.4198, 0.2946, 0.0894], ["C", "1a", 0.4484, 0.4993, 0.2958], ["C", "1a", 0.4803, 0.1968, 0.1649], ["C", "1a", 0.5064, 0.4003, 0.3684], ["C", "1a", 0.5235, 0.2495, 0.3013], ["C", "1a", 0.5976, 0.8183, 0.8484], ["C", "1a", 0.7545, 0.8404, 0.5394], ["C", "1a", 0.778, 0.9339, 0.4628], ["C", "1a", 0.7816, 0.8986, 0.6761], ["C", "1a", 0.8284, 0.2491, 0.9386], ["C", "1a", 0.8341, 0.086, 0.5259], ["C", "1a", 0.8331, 0.0534, 0.7409], ["C", "1a", 0.8558, 0.4326, 0.1651], ["C", "1a", 0.86, 0.1455, 0.6617], ["C", "1a", 0.8898, 0.2934, 0.0849], ["C", "1a", 0.9208, 0.4672, 0.3], ["O", "1a", 0.0339, 0.7601, 0.2436], ["O", "1a", 0.1115, 0.8981, 0.1283], ["O", "1a", 0.1884, 0.4622, 0.6874], ["O", "1a", 0.2556, 0.0097, 0.9342], ["O", "1a", 0.3207, 0.5934, 0.5889], ["O", "1a", 0.4822, 0.5576, 0.9731], ["O", "1a", 0.4816, 0.4713, 0.7095], ["O", "1a", 0.7495, 0.341, 0.8859], ["O", "1a", 0.8296, 0.8746, 0.1429], ["O", "1a", 0.9484, 0.797, 0.8691], ["N", "1a", 0.3254, 0.5104, 0.6608], ["N", "1a", 0.3786, 0.1661, 0.6982], ["N", "1a", 0.3845, 0.2463, 0.9521], ["N", "1a", 0.8668, 0.1075, 0.8781], ["N", "1a", 0.9836, 0.1924, 0.1339], ["N", "1a", 0.9875, 0.8426, 0.1728], ["H", "1a", 0.0669, 0.3851, 0.4555], ["H", "1a", 0.0514, 0.5534, 0.0561], ["H", "1a", 0.1084, 0.6151, 0.9259], ["H", "1a", 0.1195, 0.1391, 0.2973], ["H", "1a", 0.1299, 0.4204, 0.9239], ["H", "1a", 0.1741, 0.8433, 0.7], ["H", "1a", 0.1826, 0.7787, 0.4592], ["H", "1a", 0.3218, 0.9703, 0.3783], ["H", "1a", 0.4453, 0.2216, 0.5415], ["H", "1a", 0.4358, 0.618, 0.3451], ["H", "1a", 0.4946, 0.0791, 0.1154], ["H", "1a", 0.4724, 0.7971, 0.775], ["H", "1a", 0.5398, 0.4414, 0.4751], ["H", "1a", 0.5729, 0.1707, 0.3555], ["H", "1a", 0.5972, 0.7459, 0.9123], ["H", "1a", 0.6218, 0.9375, 0.905], ["H", "1a", 0.7166, 0.7202, 0.4947], ["H", "1a", 0.7587, 0.8884, 0.3565], ["H", "1a", 0.7814, 0.5107, 0.1202], ["H", "1a", 0.8605, 0.1599, 0.4686], ["H", "1a", 0.9035, 0.2641, 0.7081], ["H", "1a", 0.8997, 0.5764, 0.3647], ["S", "1a", 0.3641, 0.5901, 0.0771], ["S", "1a", 0.7754, 0.7615, 0.7622]], "relaxed_in": "r²SCAN+rVV10", "starting_structure": "a measured one from the Crystallography Open Database"}, "ground_state": {"method": "r²SCAN+rVV10", "program": "dft", "energy_above_hull_meV_per_atom": 383, "magnetic_order": "ferrimagnetic", "kind_of_order_is_decided_in_this_method": false}, "notes_on_the_results": {"notes": ["Every transition is moved up by 1.81 eV, which makes the least direct gap 3.53 eV, as in HSE06. That is also its band gap, to within 0.02 eV.", "The transition across r²SCAN+rVV10's least direct gap, at Γ, is forbidden or nearly so: its Kane energy 2|p|²/m is under 0.01 eV. The first transition at that point whose mean Kane energy is 1 eV or more lies 1.99 eV higher.", "Direct absorption that is under 1 per μm, but can still matter in a thick piece, begins at the least direct gap of 3.53 eV.", "Some polarisation reaches 1 per μm at 3.53 eV, but from 3.95 to 4.12 eV none does, and only at 4.24 eV do they all. The first polarisation lies at 17° from b and the last at 41° from a, 62° apart. In between, the strongest absorption falls back to 0.00 per μm, at 4.03 eV.", "Up to 11 eV, the mean ε₂, smoothed by 0.1 eV, has peaks of 2.0 at 4.6 eV, 2.7 at 6.3 eV and 3.8 at 7.0 eV.", "The shift exceeds the gap that it corrects, so the strength of the absorption near the edge is uncertain. Where that absorption is strong, the index is uncertain too, even at long wavelengths. In a magnet one shift for all transitions is crude, and those within an ion's own shell, which colour many such crystals, are missing. Local fields would lower the index and the absorption most for light polarised perpendicular to its chains.", "A weaker band lies below the main absorption, and the onset at 1 per μm may be either's.", "The remaining notes are on the crystal's structure and ground state.", "The magnetic order is undecided, since the lowest states are too close to rank with confidence. Its opposed Cu moments are equal, as in an antiferromagnet, and it counts as ferrimagnetic only because no symmetry relates their sites."]}, "run_times": {"this_property": ["HSE06 single point with band energies (68 atoms, 12 k-points, bands at 7 k-points, spin-polarised): 1.9 min on 32 vCPUs (AMD EPYC).", "r²SCAN+rVV10 single point with independent-particle optics (68 atoms, 80 k-points, 301 bands, k·p interpolation between the k-points, spin-polarised): 8.2 min on 16 vCPUs (AMD EPYC).", "r²SCAN+rVV10 single point with independent-particle optics (68 atoms, 80 k-points, 1 k-point for the optics, 89 empty bands, spin-polarised): 7.4 min on 16 vCPUs (AMD EPYC).", "Together these used 5.2 vCPU-hours."]}}